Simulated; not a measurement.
{"material": "amorphous Co₇₅B₁₂Mo₈Ga₅", "nominal_atomic_percent": {"B": 12.0, "Co": 75.0, "Ga": 5.0, "Mo": 8.0}, "how_its_cells_were_made": "The learned potential PET-OMat-S 1.0 cooled 4 melts of about 100 atoms (starting temperature 2900 to 3400 K) at 81 to 93 K/ps, with its pressure corrected to DFT's, to 45% of their starting temperature, and then to 300 K in a few ps. VASP, in r²SCAN at one k-point, with collinear spin from a ferromagnetic start, then relaxed each glass's atoms and volume at 0 K. So fast a quench leaves more disorder than a real glass has, and the composition may really crystallise or unmix.", "cell": "Number 4 of 4. One cell's values scatter about the glass's.", "atoms_in_the_cell": {"B": 12, "Co": 75, "Ga": 5, "Mo": 8}, "structure": {"method": "A learned potential's quench, relaxed in r²SCAN by VASP.", "cubic_cell_side_angstrom": 10.257, "positions_angstrom": {"B": [[3.38, 4.56, 7.58], [0.95, 7.19, 9.0], [0.04, 5.85, 8.12], [7.92, 4.4, 1.22], [0.92, 2.0, 5.72], [0.86, 5.34, 4.04], [6.96, 8.53, 5.86], [0.59, 8.95, 4.81], [6.58, 9.53, 8.87], [9.15, 0.96, 7.8], [4.75, 8.52, 0.77], [1.98, 9.11, 1.84]], "Co": [[7.95, 0.58, 9.37], [1.34, 6.85, 2.54], [3.15, 5.55, 1.41], [3.2, 9.67, 0.3], [6.75, 1.21, 2.66], [1.99, 8.91, 8.61], [10.13, 0.15, 6.31], [6.83, 7.5, 9.01], [2.39, 8.95, 3.74], [2.95, 7.13, 9.92], [9.66, 3.22, 1.09], [9.76, 6.98, 4.39], [3.95, 5.71, 6.03], [0.49, 1.86, 2.47], [0.1, 9.46, 2.74], [7.9, 9.46, 2.77], [5.2, 6.59, 0.38], [8.73, 8.99, 5.07], [4.7, 9.84, 2.53], [5.27, 1.55, 6.49], [3.57, 7.71, 2.1], [6.28, 9.8, 0.64], [5.51, 1.01, 9.04], [4.38, 3.48, 5.24], [2.08, 6.08, 7.74], [6.07, 5.22, 4.98], [8.12, 8.98, 7.57], [2.91, 1.63, 5.88], [5.17, 3.39, 9.37], [2.44, 2.73, 3.83], [10.01, 9.6, 8.8], [5.71, 9.51, 7.03], [3.62, 3.29, 1.85], [5.86, 7.04, 6.78], [7.34, 2.69, 0.27], [7.35, 5.42, 2.9], [7.24, 7.22, 4.34], [3.03, 5.07, 3.83], [2.76, 0.97, 2.13], [5.21, 1.78, 1.11], [6.83, 2.49, 5.05], [3.08, 4.46, 9.65], [0.19, 3.39, 4.32], [1.3, 0.69, 4.3], [4.61, 5.94, 8.47], [2.1, 3.92, 6.04], [1.01, 3.93, 8.32], [4.59, 1.69, 3.71], [4.99, 5.74, 2.88], [8.73, 0.96, 1.36], [0.77, 8.18, 0.46], [0.2, 5.24, 6.12], [8.24, 3.04, 2.9], [8.71, 4.46, 7.67], [8.57, 8.96, 0.4], [9.57, 2.37, 9.21], [6.44, 10.0, 4.52], [7.67, 0.64, 6.37], [7.61, 6.34, 0.72], [1.4, 4.23, 2.25], [9.51, 2.57, 6.58], [5.69, 4.24, 7.09], [6.86, 5.09, 9.06], [3.3, 1.71, 9.96], [9.16, 7.16, 9.22], [1.5, 2.93, 0.27], [4.76, 8.59, 9.07], [1.01, 5.64, 0.17], [9.58, 5.13, 2.53], [3.6, 0.22, 7.89], [5.88, 3.52, 3.14], [2.06, 9.58, 6.2], [9.16, 4.81, 9.83], [3.58, 2.65, 7.83], [5.79, 4.46, 1.04]], "Ga": [[3.61, 7.94, 7.07], [6.24, 7.82, 2.25], [9.22, 7.41, 2.08], [4.09, 10.05, 5.08], [8.39, 4.42, 5.04]], "Mo": [[1.31, 1.36, 8.0], [8.23, 6.59, 6.66], [7.24, 2.52, 7.92], [9.05, 1.08, 4.26], [0.2, 7.88, 6.9], [1.95, 6.97, 5.14], [4.65, 7.64, 4.51], [0.85, 0.44, 0.4]]}}, "density": {"method": "The volume that VASP's r²SCAN gave after the learned potential's quench.", "known_error": "Against 31 measured amorphous metals it was 3% high on average, and its root-mean-square error in a change was 9%.", "g_per_cm3": 8.72}}